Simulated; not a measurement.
{"formula": "YZnAsO", "space_group": "P4/nmm", "property": "point defect", "of": {"defect": "Li on Zn's site"}, "method": {"name": "HSE06 supercell at one k-point, with the atoms held where r²SCAN left them after a search in PBEsol, and corrected for its size", "program": "VASP 6.6.1, with our DFT code for the band gap and the permittivities, and pydefect 0.10.1 for the correction", "known_error": "Only two deep acceptors' levels were checked, which were 0.06 and 0.13 eV deeper than measured."}, "notes": ["Charges from +1 to −1 were calculated, in a supercell of 64 atoms whose images lie 11.1 Å apart. There, at one mean-value k-point, away from Γ, VASP relaxed eight defect structures with PBEsol, and then, with r²SCAN, the best at each charge that the defect held. A relaxation stops, often at its first step in the second functional, once it is predicted to gain under 4 meV more in the first or 8 meV in the second, and that gain is counted. One that runs out of steps may have up to 50 meV left. The size correction (after Kumagai and Oba) uses a static permittivity of 18 to 29 by axis.", "Only the nearest neighbours are listed, so longer bonds may be left out.", "A shallow level's depth isn't the hybrid's own, since the model takes its mass and permittivity from the study in r²SCAN.", "The remaining notes are on the crystal's structure and ground state.", "The gap in r²SCAN is typically 20 to 30% too narrow, by our tests."], "caution": "Some of these results are doubtful; see the notes after them.", "structure": {"origin_choice": 2, "cell": {"a": 3.938, "c": 8.88}, "sites": [["Y", "2c", 0.25, 0.25, 0.3783], ["Zn", "2a", 0.75, 0.25, 0], ["As", "2c", 0.25, 0.25, 0.8197], ["O", "2b", 0.75, 0.25, 0.5]], "relaxed_in": "r²SCAN", "starting_structure": "a calculated one from the Materials Project"}, "values": {"host_band_gap_eV": 1.79, "stable_charges": [0, -1], "transition_levels": [{"charges": "0/-1", "above_valence_band_eV": 0.0, "below_conduction_band_eV": 1.79, "kind": "shallow acceptor"}]}, "ground_state": {"method": "r²SCAN", "program": "our DFT code", "energy_above_hull_meV_per_atom": 0, "magnetic_order": "none"}, "notes_on_the_results": {"notes": ["VASP then ran HSE06 on two of the defect's structures and on the perfect cell, with the atoms held. Those are the states that were stable in r²SCAN or might become so, and the hybrid hasn't tested any other charge. The valence-band top is the perfect cell's highest level, moved by r²SCAN's step from its k-point to the true top, and the gap of 1.8 eV is HSE06's by our DFT code.", "As the Fermi level rises through the gap, the defect's charge goes from 0 to −1. (0/−1) is shallow: no deeper state of its hole was found, and a hydrogen-like model with a calculated band mass of 0.39 free-electron masses binds it by under 0.01 eV. No positive state was found to be stable in the gap.", "Counting from the valence-band top, the study from r²SCAN's energies, in the same gap, has (0/−1) shallow, under 0.01 eV from the valence-band top by a hydrogen-like model.", "At a charge of −1, it has 4 As at 2.57 Å and 4 Zn at 2.73 Å, where Zn had 4 As at 2.54 Å and 4 Zn at 2.78 Å.", "In HSE06 some of the charge is in a band at a charge of 0, so that state is left out.", "These further numbers aren't settled. A state at a charge of 0 isn't counted, since some of the charge is in a band. If it is counted, then by HSE06's own states, at 0 and −1, (0/−1) lies 0.18 eV above the valence-band top. The energy of so spread a hole depends on the cell. At its one k-point, the perfect crystal's highest filled level lies 0.08 eV below the valence-band top, and the hole gains up to 0.12 eV by exchange with itself."]}, "run_times": {"this_property": ["Our DFT code, r²SCAN single point (8 atoms, 64 k-points): 6 s on 4 vCPUs (AMD EPYC).", "Our DFT code, HSE06 single point with band energies (8 atoms, 64 k-points, bands at 1 k-point): 26 s on 16 vCPUs (AMD EPYC).", "Our DFT code, r²SCAN single point with band energies (8 atoms, 128 k-points, bands at 4 k-points): 5 s on 4 vCPUs (AMD EPYC).", "Our DFT code, r²SCAN DFPT Γ-point phonons, permittivity and Born charges with their ground state (8 atoms, 100 k-points, 500-point k-mesh for the density and further k-points of its own for the field's response): 59 s on 16 vCPUs (AMD EPYC).", "pydefect, finite-size charge corrections, 8 runs: 2 to 4 s each on 4 vCPUs, summing to 20 s.", "Its runs, timed or not, include those on the perfect crystal, and the semilocal search for the defect's structures."]}}